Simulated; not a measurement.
{"formula": "Be2PN3", "space_group": "Cmc2_1", "property": "point defect", "of": {"defect": "Mn on Be's site"}, "method": {"name": "r²SCAN supercell at one k-point, searched from several starting structures in PBEsol, corrected for its size, and set against HSE06's band edges", "program": "VASP 6.6.1, with our DFT code for the band edges and the permittivity, and pydefect 0.10.1 for the correction", "known_error": "Twenty-nine levels of Ti to Cu, nearly all in tetrahedral semiconductors, were 0.2 eV from measured ones on average, but both in gaps of over 3.5 eV were 0.8 too high; formation energies were 0.5 eV off for Schottky and Frenkel pairs, nearly all in halides, and a like calculation of neutral oxygen vacancies was 0.8 eV off."}, "notes": ["Charges from +3 to −3 were calculated, in a supercell of 96 atoms whose images lie 9.7 Å apart. There, at one mean-value k-point, away from Γ, VASP relaxed 36 defect structures with PBEsol, and then, with r²SCAN, the best at each charge that the defect held. A relaxation stops, often at its first step in the second functional, once it is predicted to gain under 4 meV more in the first or 8 meV in the second, and that gain is counted. One that runs out of steps may have up to 50 meV left. The size correction (after Kumagai and Oba) uses a static permittivity of 8.3 to 9.4 by axis.", "The remaining notes are on the crystal's structure and ground state.", "The gap in r²SCAN is typically 20 to 30% too narrow, by our tests."], "caution": "Some of these results are doubtful; see the notes after them.", "structure": {"cell": {"a": 8.428, "b": 4.873, "c": 4.564}, "sites": [["Be", "8b", 0.1714, 0.1613, 0], ["P", "4a", 0, 0.3236, 0.484], ["N", "4a", 0, 0.3509, 0.8554], ["N", "8b", 0.16, 0.1733, 0.3794]], "relaxed_in": "r²SCAN", "starting_structure": "a calculated one, made by putting other elements into a structure from the Materials Project or the Crystallography Open Database and relaxing it with the learned potential PET-OMat"}, "values": {"host_band_gap_eV": 6.33, "stable_charges": [3, 2, 1, 0, -1, -2, -3], "transition_levels": [{"charges": "+3/+2", "above_valence_band_eV": 0.07, "below_conduction_band_eV": 6.26}, {"charges": "+2/+1", "above_valence_band_eV": 0.99, "below_conduction_band_eV": 5.33}, {"charges": "+1/0", "above_valence_band_eV": 2.32, "below_conduction_band_eV": 4.01}, {"charges": "0/-1", "above_valence_band_eV": 5.31, "below_conduction_band_eV": 1.01}, {"charges": "-1/-2", "above_valence_band_eV": 5.76, "below_conduction_band_eV": 0.57}, {"charges": "-2/-3", "above_valence_band_eV": 6.14, "below_conduction_band_eV": 0.19}], "formation_energy_with_fermi_level_at_valence_band_top_eV": {"+3": -1.24, "+2": -1.17, "+1": -0.17, "0": 2.15, "-1": 7.46, "-2": 13.22, "-3": 19.37}, "formation_energy_with_fermi_level_in_mid_gap_eV": 2.15, "growth_for_these_energies": {"favours_the_defect": "most", "chemical_potentials_from_elements_at_0_K_eV": {"Mn": -0.29, "Be": -1.42}, "in_equilibrium_with": ["N₂ gas at 1000 K and 1 bar", "solid Mn₂P (structure by analogy)"]}, "unpaired_electrons": {"+3": 2, "+2": 3, "+1": 4, "0": 5, "-1": 4, "-2": 3, "-3": 2}, "capture_of_a_carrier": {"charge_before": 1, "captures": "electron", "zero_phonon_line_eV": 4.01, "relaxation_energy_eV": 0.85, "mean_phonon_energy_meV": 91, "huang_rhys_factor": 9.4, "classical_barrier_to_nonradiative_capture_eV": 2.92, "emission_peak_if_radiative_eV": 3.16, "emission_width_at_300_K_eV": 0.67}}, "ground_state": {"method": "r²SCAN", "program": "our DFT code", "energy_above_hull_meV_per_atom": 0, "magnetic_order": "none"}, "notes_on_the_results": {"notes": ["Aligned by the mean electrostatic potential, HSE06's valence-band top lies 0.71 eV below r²SCAN's, and its conduction-band bottom 0.08 eV above r²SCAN's, whose gap is 5.53 eV with the supercell's settings. Unless it is said below, a deep level stays put while those edges move, so its depth changes by that edge's shift.", "At a charge of +3, with two unpaired electrons and 87% of the atoms' spin on one Mn, it has 4 N at 1.78 to 1.85 Å, where Be had 4 N at 1.72 to 1.84 Å. At a charge of +2, with three unpaired electrons and 91% of the atoms' spin on one Mn, it has 4 N at 1.83 to 1.93 Å, where Be had 4 N at 1.72 to 1.84 Å. At a charge of +1, with four unpaired electrons and 93% of the atoms' spin on one Mn, it has 4 N at 1.89 to 2.00 Å, where Be had 4 N at 1.72 to 1.84 Å. At a charge of 0, with five unpaired electrons and 94% of the atoms' spin on one Mn, it has 4 N at 1.96 to 2.03 Å, where Be had 4 N at 1.72 to 1.84 Å. At a charge of −1, with four unpaired electrons and 92% of the atoms' spin on one Mn, it has 4 N at 1.94 to 2.07 Å, where Be had 4 N at 1.72 to 1.84 Å.", "At a charge of +1 the defect can capture an electron from the conduction-band bottom, which frees 4.01 eV. The atoms then move, by 1.7 amu^½ Å in mass-weighted distance, and give 0.85 eV to phonons, so the emission peaks at 3.16 eV. Of that relaxation, 0.24 eV is the correction for the cell's size, mostly for the ions' polarisation beyond it. The motion and its forces are only those within the cell. By the forces that set off that motion, the phonons' mean energy is 91 meV, and so the Huang–Rhys factor is 9.4. That makes the band 0.65 eV wide at half its height in the cold, and 0.67 eV at 300 K. The two states' parabolas cross 2.9 eV up, which is the classical barrier to capture without light. Any error in HSE06's gap passes into these energies. Stiff modes rule the phonons' mean energy, so the Huang–Rhys factor is a lower bound. This isn't the light of a transition within Mn's own d or f shells, which wasn't calculated. The electron is taken from its band's edge, though by this method it first traps itself in this crystal, by perhaps 0.21 eV, which would lower the zero-phonon line by as much. In our tests in GaN, this method's emission peaks were 0.15 to 0.9 eV too low.", "Where Mn has a partly filled d or f shell, its levels are less sure, since r²SCAN misplaces such a shell. That near the valence-band top, and at so high a charge, (+3/+2) may not lie in the gap at all, given the error of the correction for the cell's size. That near the conduction-band bottom, and at so high a charge, (−2/−3) may not lie in the gap at all, given the error of the correction for the cell's size.", "N₂ is taken as no richer than at 1000 K and 1 bar, and all else is at 0 K. Elemental Mn is taken as antiferromagnetic, body-centred cubic δ-Mn. That came out below α-Mn, the real form at room temperature, in the collinear magnetic orders that we calculated. With the Fermi level less than 0.58 eV above the valence-band top its energy is below zero, so it would form until it had pushed the Fermi level back.", "The size correction reaches 2.5 eV, so the energy at a charge of +3 and −3 is less sure. The level (+3/+2) lies inside r²SCAN's own valence band, and would leave the gap if it moved with that edge to HSE06's. By this method, the last electron at a charge of −3 is bound hardly more deeply, if at all, than one that traps itself in the perfect crystal, which gains perhaps 0.21 eV with its self-interaction avoided. So it may belong or pass to the host, and that charge may not be stable. Its structure at a charge of −2 and −3 isn't described here, and may differ by bonds that are broken or made. Only the nearest neighbours are listed, so longer bonds may be left out. HSE06 often makes so wide a gap too narrow, by a few tenths of an eV or, in the widest, by over 2 eV, so levels may lie further from one edge or both than is given, and one just inside the true gap may be missed. The edges' error also passes into the formation energies of charged states, and of those with a shallow or localised carrier."]}, "run_times": {"this_property": ["Our DFT code, r²SCAN single point (12 atoms, 90 k-points): 3 s on 4 vCPUs (AMD EPYC 9R45).", "Our DFT code, HSE06 single point with band energies (12 atoms, 64 k-points, bands at 4 k-points): 15 s on 16 vCPUs (AMD EPYC).", "Our DFT code, r²SCAN single point with band energies (12 atoms, 216 k-points, bands at 4 k-points): 4 s on 4 vCPUs (AMD EPYC 9R45).", "Our DFT code, r²SCAN DFPT Γ-point phonons, permittivity and Born charges with their ground state (12 atoms, 90 k-points, further k-points of its own for the field's response): 14 s on 16 vCPUs (AMD EPYC).", "pydefect, finite-size charge corrections, 38 runs: 2 s each on 4 vCPUs (Intel Xeon), summing to 76 s.", "Its runs, timed or not, include those on the perfect crystal, and any on an element, but not those behind its hull of competing phases."]}}